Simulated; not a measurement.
{"formula": "Co2VGa", "space_group": "Fm-3m", "property": "vacancy", "of": {"defect": "Co vacancy", "charge": 0}, "method": {"name": "r²SCAN supercell, relaxed in a fixed cell", "program": "dft", "known_error": "In 25 pure metals the vacancy's energy was 0.3 eV from the measured one on average and up to 1.1 eV off; no alloy or metallic compound was checked, and of magnetic compounds only two oxides, whose O vacancies were 0.3 and 0.9 eV too high."}, "notes": ["It is in a ferromagnetic supercell of 64 atoms that repeats every 9.9 Å.", "In the compound the chemical potential of Co is at most its element's, and wherever it is lower, the vacancy costs less by as much.", "The remaining notes are on the crystal's structure and ground state.", "r²SCAN can give a metal moments that are too large, or that the real one lacks, and can choose the wrong order."], "values": {"formation_energy_with_its_atom_put_in_its_element_eV": 1.45, "the_same_with_no_atom_moved_eV": 1.69, "element_as": "ferromagnetic fcc Co (space group Fm-3m, lower in r²SCAN than its usual form)", "change_of_net_moment_muB": -3.0}, "structure": {"cell": {"a": 5.718}, "sites": [["Co", "8c", 0.25, 0.25, 0.25], ["V", "4a", 0, 0, 0], ["Ga", "4b", 0.5, 0.5, 0.5]], "relaxed_in": "r²SCAN", "starting_structure": "a measured one from the Crystallography Open Database"}, "ground_state": {"method": "r²SCAN", "program": "dft", "energy_above_hull_meV_per_atom": 0, "magnetic_order": "ferromagnetic"}, "notes_on_the_results": {"notes": ["Relaxing moves the nearest atoms: 4 V by 0.07 Å inwards; 4 Ga by 0.08 Å inwards; 6 Co by 0.02 Å outwards.", "A learned potential (PET-OMat) gave DFT its first guess, and found no other low minimum by pushing the atoms around this vacancy."]}, "run_times": {"this_property": ["The learned potential PET-OMat, relaxations of a supercell with a vacancy (63 atoms, 1 defect position): 25 s on 16 vCPUs (AMD EPYC).", "r²SCAN relaxation in a fixed cell, 2 runs (3×3×3 k-mesh, spin-polarised): 38 s (64 atoms, 3 steps) and 50 s (63 atoms, 5 steps) on 16 vCPUs (AMD EPYC).", "r²SCAN single point, 2 runs (4 atoms, spin-polarised): 7 s (432 k-points) and 15 s (3,456 k-points) on 4 vCPUs (AMD EPYC).", "r²SCAN single point, 2 runs (63 atoms, spin-polarised): 28 s (3×3×3 k-mesh) and 2.5 min (6×6×6 k-mesh) on 16 vCPUs (AMD EPYC).", "Together these used 79 vCPU-minutes.", "Its runs, timed or not, include those on the perfect crystal, but not any shared ones behind its element's energy."]}}